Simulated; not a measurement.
{"formula": "Mg4Au3As", "space_group": "R-3m", "property": "Mössbauer parameters", "of": {"nucleus": "197Au"}, "method": {"name": "r²SCAN", "program": "dft", "known_error": "Those of linear gold(I) were 11 to 38% too small, and those of square-planar gold(III) up to 1.9 mm/s off, most of all where the measured one is near zero."}, "notes": ["Spin–orbit coupling is left out, which can move the gradients at and beside Au. In our tests it moved some heavy elements' by next to nothing, and Bi's in Bi₂Se₃ by over half.", "The line was fitted to shifts from −1.47 to +2.45 mm/s, so one outside that range may be further off."], "values": {"sites": {"Au1": {"isomer_shift_mm_per_s": null, "quadrupole_splitting_mm_per_s": -0.7, "Vzz_1e21_V_per_m2": -6.62, "asymmetry": 0, "Vzz_axis": "along c (towards a neighbouring Mg)"}, "Au2": {"isomer_shift_mm_per_s": null, "quadrupole_splitting_mm_per_s": 0.68, "Vzz_1e21_V_per_m2": 6.4, "asymmetry": 0, "Vzz_axis": "along c (towards a neighbouring Mg)"}}}, "structure": {"cell": {"a": 4.624, "c": 23.463}, "sites": [["Mg", "6c", 0, 0, 0.1223], ["Mg", "6c", 0, 0, 0.3768], ["Au", "3a", 0, 0, 0], ["Au", "6c", 0, 0, 0.2595], ["As", "3b", 0, 0, 0.5]], "relaxed_in": "r²SCAN", "starting_structure": "a calculated one from the Alexandria database"}, "ground_state": {"method": "r²SCAN", "program": "dft", "energy_above_hull_meV_per_atom": 116, "magnetic_order": "none"}, "notes_on_the_results": {"notes": ["The parameters are for atoms at rest. Velocities are for the γ ray of 77.3 keV. The splitting has the sign of eQVzz, for the ground level's tabulated quadrupole moment Q of +547 mb (Stone, IAEA, INDC(NDS)-0833, 2021). A site's number counts its element's sites in the structure's order.", "At Au1 the isomer shift comes out as +3.69 mm/s.", "At Au2 the isomer shift comes out as +5.26 mm/s.", "By Löwdin's projections in the DFT code, Au1's d orbitals hold 9.82 electrons, and dxy + dx²−y² − (dxz + dyz)/2 − dz² is +0.01, with z along the axis of Vzz; Au2's d orbitals hold 9.83 electrons, and dxy + dx²−y² − (dxz + dyz)/2 − dz² is 0.00, with z along the axis of Vzz. These counts move charge from anions to cations, so they compare only between sites with like neighbours, and to about 0.03 electron. A positive imbalance makes Vzz more positive, but uneven p orbitals, which aren't counted, often outweigh it.", "The isomer shift is against a source in Pt, from the density at the nucleus by a straight line that is fitted to the measured shifts of 12 sites. It misses those by nearly a fifth of their range, so the shift isn't given as a value."]}, "run_times": {"this_property": ["r²SCAN single point with electric field gradients (8 atoms, 2,916 k-points): 2.0 min on 4 vCPUs (Intel Xeon).", "r²SCAN single point with electric field gradients on a coarser k-mesh as a check (8 atoms, 1,372 k-points): 59 s on 4 vCPUs (Intel Xeon).", "r²SCAN single point (8 atoms, 784 k-points): 18 s on 4 vCPUs (AMD EPYC).", "Together these used 13 vCPU-minutes."]}}